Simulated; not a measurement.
{"property": "adsorption energy", "adsorbate": "BH3", "adsorbate_name": "borane", "adsorbate_formula": "H3B", "surface": "bare TiN(100)", "series": ["Adsorption of compounds of B on bare TiN(100), changing the ligands", "Adsorption of the compounds MH3 on bare TiN(100), changing the central atom M", "Adsorption of BH3 on the metals, nitrides and oxides that meet in selective deposition, changing the surface"], "definition": "The energy of the slab with one adsorbate, less those of the relaxed clean slab and the free adsorbate, so that a negative one means binding. It has no zero-point, thermal or spin–orbit term.", "method": "Plane-wave PAW DFT in our DFT code, with a dipole correction and Gaussian smearing of 0.2 eV, extrapolated to none. r²SCAN+rVV10 relaxed the slabs at a cutoff of 570 eV with a shifted 2×2 mesh, and their energies are single points with a Γ-centred 3×3 mesh. rev-vdW-DF2, vdW-DF2 and RPBE each relaxed the lowest structure and its references again, with no search of its own (so a looser form may be lower in it) and with the slab scaled to its own lattice, at 510 eV (570 for vdW-DF2). VASP 6.6.1 repeated the main single points at 600 eV, from two starts of the spins and with a free moment. Its slabs had real-space projectors, and each of their starts began with a rough run in RPBE. The free adsorbate is in a box, at Γ with 0.01 eV of smearing. Our DFT code's cutoffs are the middle of a smooth edge, and its single points have its search for lower electronic states. The slab's runs have no spin.", "slab": "The slab was cut from the bulk crystal, with 4 atomic layers. The lowest 2 are held at the bulk's places. Its cell has 52 Ti and 52 N, and one adsorbate on one side, which is 0.86 per nm².", "search": "The learned potential PET-MAD with D3 and another learned potential proposed poses from 208 starts and 48 further moves. DFT took a few steps in 3 trials, and went on to relax 1. The search was for the whole molecule, and didn't look for its reactions, whose products may lie much lower. Starts were put in contact, so a barrier may lie between the gas and a structure here.", "known_errors": "Against 5 measured energies of small molecules on RuO₂, IrO₂ and TiN, r²SCAN+rVV10 failed our check. It missed them by 0.47 eV on average (41% of their mean), mostly binding too strongly. The other methods' errors in the energies were 31% in rev-vdW-DF2, 17% in vdW-DF2 and 36% in RPBE. None of those adsorbates had B. Against the RPA on its own structures, on Cu, Ru, Mo and TiN, r²SCAN+rVV10 bound molecules more strongly by 0.42 eV on average (44%, in 38 cases), and atoms and radicals by 0.45 eV (12%, in 17). rev-vdW-DF2 did so by 21% and 13%. In 70 random cases, two searches that were at least as thorough as this one differed by over 0.05 eV in five (by up to 1.2 eV, or about 50%), and in a sixth only one of them found a minimum with the molecule whole. So a lower structure is missed in a few per cent or more. In 25 cases, 1.3 to 2 times the area moved the energy by 0.02 eV on average (1%), and 0.19 at most. On ten metallic faces two more held layers moved CO's and O's energies by 0.06 eV on average (2%), and by 0.13 at most. ", "notes": ["The energies count from a single molecule, but its vapour can be largely dimers or larger clusters, from which it would bind less strongly."], "adsorption_energy_eV": {"r²SCAN+rVV10": -2.53, "rev-vdW-DF2": -2.36, "vdW-DF2": -1.75, "RPBE": -1.81, "r²SCAN+rVV10 in VASP": -2.49}, "agreement": "The 4 functionals agree on the sign. They span 0.78 eV, or 31% of r²SCAN+rVV10's value.", "the_same_from_half_of_B2H6_eV": {"r²SCAN+rVV10": -1.45, "rev-vdW-DF2": -1.33, "vdW-DF2": -1.04, "RPBE": -0.84, "r²SCAN+rVV10 in VASP": -1.44}, "log10_of_the_desorption_rate_per_s": {"about": "Only an estimate, which takes the binding energy for the barrier. Its prefactor of 1e15 per second is assumed, and could be off by two or three powers of ten. Each 0.1 eV of error in the energy is about another, and r²SCAN+rVV10 mostly binds too strongly, so the true rate is probably higher, and may lie outside the range. A reaction may come first.", "150 °C": {"r²SCAN+rVV10": -15, "range_over_the_functionals": [-15, -6]}, "300 °C": {"r²SCAN+rVV10": -7, "range_over_the_functionals": [-7, 0]}}, "in_r²SCAN+rVV10": {"geometry": {"about": "A bond here is a distance within 0.4 Å of the sum of two covalent radii, or 0.3 Å with H.", "binding": "Its B is bonded to 1 N and 2 Ti of the surface; 2 of its H are each bonded to 1 Ti of the surface.", "bonds_to_the_surface": {"adsorbate B (which had bonds to 3 H) to surface N (which had bonds to 5 Ti)": {"ang": [1.54], "bond_index_ICOBI": [0.93]}, "adsorbate B (which had bonds to 3 H) to surface Ti (which had 5 N among its neighbours)": {"ang": [2.51, 2.51], "bond_index_ICOBI": [0.13, 0.13]}, "adsorbate H (which had bonds to 1 B) to surface Ti (which had 5 N among its neighbours)": {"ang": [2.02, 2.02], "bond_index_ICOBI": [0.12, 0.12]}}, "height_of_its_lowest_B_over_the_outermost_N_and_Ti_ang": 1.57, "its_most_changed_bonds_free_and_adsorbed_ang": {"B–H": [[1.19, 1.27], [1.191, 1.27], [1.19, 1.221]]}, "angles_free_and_adsorbed_deg": {"at its bonded B": [[120.0, 120.0, 120.0], [103.9, 107.2, 107.2]]}, "largest_move_in_the_slab_but_for_H_ang": {"Ti": 0.08}, "shortest_distance_to_its_periodic_images_ang": 8.83}, "parts_of_the_energy_eV": {"straining_the_slab": 0.19, "straining_the_adsorbate": 1.41, "joining_the_two_in_those_shapes": -4.13}, "rVV10's_term_within_the_whole_eV": -0.18, "bader_charges_e": {"net_on_the_adsorbate's_atoms": 0.02, "at_its_closest_bonds_before_and_after": {"surface N (which had bonds to 5 Ti)": [-1.78, -1.98], "adsorbate B (which had bonds to 3 H)": [1.93, 1.9], "adsorbate H (which had bonds to 1 B)": [-0.64, -0.63], "surface Ti (which had 5 N among its neighbours)": [1.84, 1.85]}}, "dipole_of_the_free_adsorbate_debye": 0.0, "work_function_clean_and_covered_eV": [2.78, 3.14], "d_band_centre_of_the_clean_site_from_the_fermi_level_eV": {"Ti": 0.83}, "vibrations": {"about": "Harmonic and unscaled. The slab is fixed but for atoms bonded to the adsorbate (unless 6.5 or more times as heavy as their partner), so some modes are partly the slab's. The zero-point change is with all of it fixed. The adsorbed list has only modes with over 12% of their kinetic energy on the adsorbate. Modes against the surface are rough, and those under 100 cm⁻¹ aren't listed.", "free_per_cm": [2690, 2689, 2552, 1195, 1195, 1156], "adsorbed_per_cm": [2380, 2052, 2031, 1363, 1297, 1054, 954, 939, 869, 486, 485, 475, 413, 331, 265, 229, 220, 209], "change_of_zero_point_energy_on_adsorption_eV": 0.14}, "structure": {"about": "In Å, from the slab's nearest atom, with z along the outward normal.", "cell_ang": [[10.77, 0.0, 0.0], [0.0, 10.77, 0.0], [0.0, 0.0, 23.0]], "adsorbate": ["B -0.21 -0.31 1.49", "H 0.32 0.48 2.26", "H -1.44 -0.36 1.79", "H 0.22 -1.47 1.80"], "nearest_atoms_of_the_slab": ["N 0.00 0.00 0.00", "Ti -2.14 -0.41 -0.10", "Ti 0.43 -2.14 -0.10", "N -1.67 -2.50 -0.04", "N -2.48 1.67 -0.01", "N 2.50 -1.65 -0.01", "Ti -0.42 2.15 -0.15", "Ti 2.15 0.43 -0.15", "N -4.15 -0.83 0.01", "N 0.84 -4.15 0.01", "N 1.66 2.49 0.00", "Ti 0.00 -0.01 -2.15"]}}, "as_the_other_functionals_relaxed_it": {"rev-vdW-DF2": {"lattice_longer_by_percent": 0.1, "bond_from_its_B_to_N_ang": 1.54}, "vdW-DF2": {"lattice_longer_by_percent": 2.5, "bond_from_its_B_to_N_ang": 1.56}, "RPBE": {"lattice_longer_by_percent": 1.2, "bond_from_its_B_to_N_ang": 1.56}}, "orbital_levels_from_the_vacuum_eV": {"about": "An empty level within 1.2 eV of the vacuum is left out.", "r²SCAN+rVV10": {"free_adsorbate": {"highest_filled": -8.79, "lowest_empty": -2.52}}}, "runs_below": "They are those on the slab with its adsorbate, and any that ran out of memory. The references' had like inputs, and are left out with their warnings. The first steps were stopped after six on purpose, which our DFT code can call a failure.", "run_times": ["relaxations with a learned potential, and not DFT (108 atoms): 15 s on one shared H100.", "search for poses with the learned potential PET-MAD-S 1.6.0 and D3 (108 atoms): 562 s on 16 vCPUs (Intel Xeon).", "r²SCAN+rVV10 first steps from several poses in our DFT code (108 atoms): 566 s on 8 vCPUs (AMD EPYC).", "r²SCAN+rVV10 forces at displaced structures, for vibrations, in our DFT code (108 atoms): 3,741 s on 8 vCPUs (AMD EPYC).", "run in our DFT code that needed more memory: 465 s on 8 vCPUs (AMD EPYC).", "r²SCAN+rVV10 single point in our DFT code (108 atoms): 317 s on 16 vCPUs (AMD EPYC).", "rev-vdW-DF2 relaxation in our DFT code (108 atoms): 94 s on 8 vCPUs (AMD EPYC).", "rev-vdW-DF2 single point in our DFT code (108 atoms): 100 s on 8 vCPUs (AMD EPYC).", "vdW-DF2 relaxation in our DFT code (108 atoms): 152 s on 8 vCPUs (AMD EPYC).", "vdW-DF2 single point in our DFT code (108 atoms): 117 s on 8 vCPUs (AMD EPYC).", "RPBE relaxation in our DFT code (108 atoms): 78 s on 8 vCPUs (AMD EPYC).", "RPBE single point in our DFT code (108 atoms): 134 s on 8 vCPUs (AMD EPYC)."]}